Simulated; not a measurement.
{"formula": "Mg4Au5Sb", "space_group": "P4/mmm", "property": "Bader charges", "method": {"name": "r²SCAN, with Bader's analysis of the density", "program": "our DFT code", "known_error": "In our tests on over 100 crystals, our DFT code's and VASP's mean charges of an element differed by 0.01 e in the median, and by about 0.3 e at most, in perchlorates, where our DFT code's match a calculation with all the electrons."}, "notes": ["Sites are numbered by element in the order of the structure's list, and are given only where an element's atoms differ by 0.05 e or more.", "A Bader charge is not an oxidation state: in a salt it's usually smaller, and in an alloy it also counts how the atoms share the space.", "Our own script averages the atoms' charges, and gives any maximum of the density on a bond between two like atoms of a non-metal or metalloid to those atoms.", "Electrons between the atoms, as in an electride, count as an atom's unless the density has a maximum there.", "The values leave out spin–orbit coupling."], "structure": {"cell": {"a": 3.324, "c": 16.742}, "sites": [["Mg", "2g", 0, 0, 0.0958], ["Mg", "2g", 0, 0, 0.2873], ["Au", "1c", 0.5, 0.5, 0], ["Au", "2h", 0.5, 0.5, 0.1925], ["Au", "2h", 0.5, 0.5, 0.3769], ["Sb", "1b", 0, 0, 0.5]], "relaxed_in": "r²SCAN", "starting_structure": "a calculated one from the Alexandria database"}, "values": {"mean_charges_e": {"Mg": 1.63, "Au": -1.35, "Sb": 0.27}, "charges_of_unlike_sites_e": {"Au1": -1.61, "Au2": -1.57, "Au3": -1.01}, "mean_basin_volumes_Å3": {"Mg": 5.7, "Au": 27.8, "Sb": 23.1}}, "ground_state": {"method": "r²SCAN", "program": "our DFT code", "energy_above_hull_meV_per_atom": 88, "magnetic_order": "none"}, "run_times": {"this_property": ["Our DFT code, r²SCAN single point with Bader charges (10 atoms, 484 k-points): 21 s on 4 vCPUs (AMD EPYC)."]}}